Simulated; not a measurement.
{"formula": "Cd3BeS4", "space_group": "I-42m", "property": "Seebeck coefficient against doping and temperature", "of": {"carriers": "electrons"}, "method": {"name": "Boltzmann equation at a constant relaxation time, on r²SCAN's bands with spin–orbit coupling", "program": "The DFT code and BoltzTraP2 26.3.1", "known_error": "In our only tests with gaps over 1 eV in r²SCAN, on three oxides and TiCoSb, whose gaps reach 2.2 eV, it fell short of all 14 measured coefficients, typically by a third."}, "notes": ["BoltzTraP2 interpolated the bands from 156 k-points that symmetry leaves distinct, and misses further points near the edges by about 1 meV.", "Each mass is that of one parabolic band with as many electrons and the same conductivity or Seebeck coefficient.", "The values without an axis are for grains of all orientations side by side.", "While one sign of carrier conducts, the coefficient depends on how the relaxation time changes with energy, and not on its length. The second set of values has scattering in proportion to the density of states, which in doped crystals missed measurements by more, nearly always falling short, and sometimes had the wrong sign.", "The highest power factor is sought among the dopings of 10¹⁷ to 10²¹ per cm³ that give the coefficient the carriers' own sign, and leave the Fermi level within 0.5 eV of the gap.", "Doping only moves the Fermi level in the static crystal's bands, which is crude at 10²¹ per cm³. Phonon drag and polarons are left out, and whether the crystal can be so doped or so heated isn't calculated.", "The remaining notes are on the crystal's structure and ground state.", "The gap in r²SCAN is typically 20 to 30% too narrow, by our tests."], "caution": "Some of these results are doubtful; see the notes after them.", "structure": {"cell": {"a": 5.634, "c": 11.119}, "sites": [["Cd", "2a", 0, 0, 0], ["Cd", "4d", 0, 0.5, 0.25], ["Be", "2b", 0, 0, 0.5], ["S", "8i", 0.2186, 0.2186, 0.3887]], "relaxed_in": "r²SCAN", "starting_structure": "a calculated one from the Alexandria database"}, "values": {"net_doping_per_cm3": [1e+18, 1e+19, 1e+20, 1e+21], "seebeck_coefficient_microvolt_per_K": {"300 K": [-293, -121, -32, null], "600 K": [-384, -197, -64, null], "900 K": [-440, -248, -94, null]}, "seebeck_coefficient_with_scattering_by_density_of_states_microvolt_per_K": {"300 K": [-243, -83, -13, null], "600 K": [-330, -147, -28, null], "900 K": [-382, -192, -46, null]}, "seebeck_coefficient_by_axis_microvolt_per_K": {"a": {"300 K": [-294, -121, -32, null], "600 K": [-384, -197, -64, null], "900 K": [-440, -248, -94, null]}, "c": {"300 K": [-293, -121, -32, null], "600 K": [-384, -197, -64, null], "900 K": [-440, -248, -94, null]}}, "conductivity_over_relaxation_time_1e18_per_ohm_m_s": {"300 K": [0.13, 1.2, 10, null], "600 K": [0.12, 1.2, 9.8, null], "900 K": [0.11, 1.1, 9.5, null]}, "conductivity_over_relaxation_time_by_axis_1e18_per_ohm_m_s": {"a": {"300 K": [0.13, 1.3, 10, null], "600 K": [0.12, 1.2, 10, null], "900 K": [0.12, 1.1, 9.7, null]}, "c": {"300 K": [0.12, 1.2, 9.5, null], "600 K": [0.12, 1.1, 9.3, null], "900 K": [0.11, 1.1, 9.0, null]}}, "fermi_level_above_the_conduction_band_bottom_eV": {"300 K": [-0.02, 0.07, 0.32, null], "600 K": [-0.1, 0.04, 0.31, null], "900 K": [-0.2, -0.01, 0.3, null]}, "conductivity_mass_in_electron_masses": {"300 K": [0.22, 0.23, 0.28, null], "600 K": [0.23, 0.24, 0.29, null], "900 K": [0.25, 0.25, 0.3, null]}, "seebeck_mass_in_electron_masses": {"300 K": [0.21, 0.21, 0.23, null], "600 K": [0.21, 0.22, 0.24, null], "900 K": [0.22, 0.22, 0.24, null]}, "highest_power_factor_over_relaxation_time_1e10_W_per_m_K2_s": {"300 K": 1.8, "600 K": 5.0, "900 K": 8.9}, "doping_at_that_power_factor_per_cm3": {"300 K": 8e+18, "600 K": 2e+19, "900 K": 5e+19}, "seebeck_coefficient_at_that_power_factor_microvolt_per_K": {"300 K": -136, "600 K": -135, "900 K": -136}, "gap_of_these_bands_eV": 2.13}, "ground_state": {"method": "r²SCAN", "program": "dft", "energy_above_hull_meV_per_atom": 32, "magnetic_order": "none"}, "notes_on_the_results": {"notes": ["The bands have a gap of 2.13 eV, against a gap of 2.15 eV without spin–orbit coupling.", "Within 0.3 eV of their bottom, the conduction bands have minima at Γ (one valley).", "A null Seebeck coefficient at one doping is where the Fermi level would lie over 0.5 eV beyond the gap, which wasn't calculated."]}, "run_times": {"this_property": ["r²SCAN+SOC single point with band energies, 3 runs (8 atoms, 75 k-points): from 12 s (bands at 30 k-points) to 17 s (bands at 84 k-points) on 16 vCPUs (AMD EPYC), summing to 44 s.", "BoltzTraP2, band interpolation and Boltzmann transport (8 atoms, 12 bands, 156 irreducible k-points): 6 s on 4 vCPUs (AMD EPYC).", "BoltzTraP2, band interpolation and search for valleys (8 atoms, 12 bands, 156 irreducible k-points): 4 s on 4 vCPUs (AMD EPYC).", "Together these used 12 vCPU-minutes."]}}